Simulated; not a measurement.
{"material": "Ga(010) on ZrO₂(210) (polar orthorhombic hafnia structure)", "family": "metal films on oxides and halides", "design": {"metal": "Ga(010)", "substrate": "o-ZrO2(210)"}, "interface": "Ga(010) on ZrO₂(210) (polar orthorhombic hafnia structure)", "metal_structure": "α-gallium", "model": "A clean film on a clean face, at 0 K. It is strained to a common cell with at least six of its atoms to a layer, and never to a smaller one or a multiple of that, even where the two lattices match, so it usually meets the face at many different sites. The work of adhesion is the work to part them, or twice the metal's surface energy if that is less. The contact angle follows from it by the Young–Dupré equation.", "method": "r²SCAN+rVV10 with PAW at 450 eV, in the DFT code. The learned potential PET-MAD searched for the face's reconstruction and the film's placing, and DFT relaxed the lowest that it found, with the ceramic's lower half held and the film's outer layers rigid. There is no dipole correction. Each material's crystal and surface energy, and an insulator's band edges, were calculated once beforehand, and aren't among this design's timed runs.", "check_against_measurements": {"summary": "The work of adhesion was compared with published wetting, mostly read at second hand (Harding 1970, Ogino 1973, Li 1992, Gladkikh 2015, and others). Nearly all is of liquid drops, whose works were divided by 0.78, the median ratio of the liquids' measured tensions to the calculated surface energies. On 46 pairs, changes were 0.73 J/m² off, against 0.84 for predicting none, but changes of substrate alone were no better than predicting none, and Fe, Co and Ni on silica came out about 1 J/m² too low. So the least change is supported only for a change of metal. A single contact angle, fitted to all pairs, does better, at 0.60. Pairs that reacted in the laboratory were left out, though some are allowed here, such as Ti on MgO. The angle was not scored, and the height and the barrier are unchecked. Three pairs that were found later, on Y₂O₃ and BaTiO₃, were missed by 0.4 to 0.6 J/m², and leave those figures nearly as they are. Only 16 of the listed crystals were compared, so the rest are unchecked, as are films of Sb, Bi and compounds.", "properties": {"work of adhesion": {"bar": "missed, with an error in a change of 0.73 J/m² where at most 0.45 was allowed, and 73% of signs right where 80% were needed", "least_change_taken_as_resolved": "0.8 J/m²"}}, "failed": {"a work of adhesion's change between two substrates": "an error in a change of 0.68 J/m², against a bar of 0.45 and 0.60 for predicting no change"}}, "caution": "Some of these results are doubtful; see the notes after them.", "work_of_adhesion_J_per_m2": 0.9, "work_to_part_J_per_m2": 0.9, "work_to_part_before_sides_relax_J_per_m2": 1.32, "work_to_part_by_PET_MAD_J_per_m2": 0.75, "given_back_as_sides_relax_J_per_m2": {"film": 0.1, "ceramic": 0.32}, "contact_angle_degrees": 109, "metal_surface_energy_J_per_m2": 1.32, "ceramic_surface_energy_mean_of_both_faces_J_per_m2": 1.75, "first_layer_above_highest_ceramic_atom_angstrom": 1.85, "first_layer_to_nearest_ceramic_atom": {"Ga–O": {"least_angstrom": 1.93, "mean_angstrom": 2.77, "film_atoms": 12, "film_atoms_near_the_least": 4, "near_means_within_angstrom": 0.35}, "Ga–Zr": {"least_angstrom": 2.85, "mean_angstrom": 3.23, "film_atoms": 12, "film_atoms_near_the_least": 4, "near_means_within_angstrom": 0.35}}, "in_the_top_angstrom_of_a_cell_of_the_bare_face": "4 O and 2 Zr", "area_angstrom2": 116.1, "film_principal_strains": [0.0342, -0.0664], "angle_as_laid_between_film_shortest_in_plane_bond_and_face_shortest_repeat_degrees": 29.6, "k_mesh": [3, 2, 1], "electron_barrier_with_HSE06_edges_eV": 1.94, "ceramic_HSE06_gap_on_its_mesh_eV": 5.52, "barrier_range_over_the_middle_atoms_eV": 0.67, "barrier_definition": "The bulk's HSE06 conduction edge, lined up on the electrostatic potential at the slab's middle atoms, less the slab's r²SCAN+rVV10 Fermi level. The range is the span of those atoms' line-ups. That span is between single sites of a thin, relaxed slab, and isn't the mean's error. In 173 test designs the innermost atoms alone moved the mean by at most about 0.25 eV.", "bulk_HSE06_and_r2SCAN_edges_seconds_on_16_CPUs": 137, "crystals": ["ZrO₂ is indexed in Pca21, with a = 5.271 Å, b = 5.061 Å, c = 5.084 Å, as DFT relaxed it. It started from the Materials Project's entry mp-556605, which PET-MAD relaxed first.", "Ga is indexed in Cmce, with a = 4.461 Å, b = 7.564 Å, c = 4.491 Å, as DFT relaxed it."], "structure_relaxed_by_PET_MAD": {"cell_angstrom": [[0.0, -10.169, 0.0], [11.413, -5.084, 0.0], [0.0, 0.0, 31.111]], "elements": ["O", "O", "Zr", "Zr", "Zr", "Zr", "O", "O", "O", "O", "O", "O", "O", "O", "O", "O", "O", "O", "Zr", "Zr", "Zr", "Zr", "O", "O", "O", "O", "Zr", "Zr", "Zr", "Zr", "O", "O", "O", "O", "O", "O", "O", "O", "O", "O", "O", "O", "Zr", "Zr", "Zr", "Zr", "O", "O", "O", "O", "Zr", "Zr", "Zr", "Zr", "O", "O", "O", "O", "O", "O", "O", "O", "O", "O", "O", "O", "Zr", "Zr", "Zr", "Zr", "O", "O", "O", "O", "Zr", "Zr", "Zr", "Zr", "O", "O", "O", "O", "O", "O", "O", "O", "O", "O", "O", "O", "Zr", "Zr", "Zr", "Zr", "O", "O", "Ga", "Ga", "Ga", "Ga", "Ga", "Ga", "Ga", "Ga", "Ga", "Ga", "Ga", "Ga", "Ga", "Ga", "Ga", "Ga", "Ga", "Ga", "Ga", "Ga", "Ga", "Ga", "Ga", "Ga", "Ga", "Ga", "Ga", "Ga", "Ga", "Ga", "Ga", "Ga", "Ga", "Ga", "Ga", "Ga", "Ga", "Ga", "Ga", "Ga", "Ga", "Ga", "Ga", "Ga", "Ga", "Ga", "Ga", "Ga", "Ga", "Ga", "Ga", "Ga", "Ga", "Ga", "Ga", "Ga", "Ga", "Ga", "Ga", "Ga", "Ga", "Ga", "Ga", "Ga", "Ga", "Ga", "Ga", "Ga", "Ga", "Ga", "Ga", "Ga"], "positions_angstrom": [[10.272, -9.264, 5.537], [10.272, -14.348, 5.537], [0.223, -8.08, 6.309], [0.223, -2.996, 6.309], [5.986, -10.02, 6.143], [5.986, -4.936, 6.143], [4.438, -8.983, 5.5], [4.438, -3.899, 5.5], [7.579, -8.811, 6.306], [7.579, -3.727, 6.306], [7.705, -6.22, 6.546], [7.705, -11.305, 6.546], [1.831, -9.231, 6.485], [1.831, -4.147, 6.485], [1.883, -6.706, 6.622], [1.883, -1.622, 6.622], [5.22, -6.67, 6.89], [5.22, -11.754, 6.89], [3.53, -7.872, 6.917], [3.53, -2.788, 6.917], [9.207, -10.059, 7.046], [9.207, -4.975, 7.046], [10.495, -6.694, 7.254], [10.495, -11.778, 7.254], [5.668, -9.215, 7.963], [5.668, -4.131, 7.963], [7.072, -7.538, 7.973], [7.072, -12.623, 7.973], [1.585, -10.334, 8.22], [1.585, -5.25, 8.22], [11.138, -9.17, 8.043], [11.138, -14.254, 8.043], [3.166, -8.957, 8.626], [3.166, -3.873, 8.626], [3.269, -6.398, 8.846], [3.269, -11.482, 8.846], [8.581, -8.883, 8.72], [8.581, -13.968, 8.72], [8.648, -6.36, 9.026], [8.648, -11.444, 9.026], [0.803, -6.888, 9.332], [0.803, -1.804, 9.332], [10.329, -7.62, 9.271], [10.329, -12.704, 9.271], [4.773, -10.162, 9.559], [4.773, -5.077, 9.559], [5.906, -6.916, 9.575], [5.906, -12.0, 9.575], [1.323, -9.405, 10.306], [1.325, -4.314, 10.343], [2.498, -7.665, 10.37], [2.524, -2.579, 10.345], [8.383, -10.143, 10.609], [8.405, -5.046, 10.598], [6.511, -9.406, 10.584], [6.521, -4.331, 10.567], [10.024, -8.889, 10.904], [10.043, -13.956, 10.906], [10.182, -6.338, 11.128], [10.141, -11.421, 11.134], [4.02, -8.953, 11.079], [4.027, -3.876, 11.096], [4.153, -6.425, 11.333], [4.157, -11.493, 11.254], [7.656, -6.687, 11.876], [7.612, -11.735, 11.902], [5.783, -7.732, 11.663], [5.765, -2.647, 11.651], [0.284, -10.123, 11.93], [0.244, -5.076, 11.9], [1.64, -6.662, 12.02], [1.754, -1.568, 12.014], [8.26, -9.317, 12.744], [8.278, -4.226, 12.674], [9.536, -7.576, 12.712], [9.466, -12.636, 12.756], [3.77, -10.337, 12.889], [3.871, -5.313, 13.028], [2.053, -9.174, 12.995], [2.188, -4.164, 13.176], [5.426, -9.21, 13.205], [5.53, -4.142, 13.193], [5.558, -6.653, 13.461], [5.417, -11.711, 13.403], [11.084, -8.795, 13.277], [10.99, -13.882, 13.293], [11.13, -6.334, 13.547], [10.998, -11.404, 13.552], [3.009, -6.694, 14.487], [2.784, -1.101, 14.538], [1.166, -7.537, 13.882], [1.286, -2.482, 13.863], [6.996, -10.521, 13.798], [7.111, -5.459, 13.739], [8.658, -6.761, 14.403], [8.32, -12.079, 14.48], [9.886, -17.14, 15.913], [8.469, -12.925, 16.185], [17.938, -24.091, 16.284], [16.036, -19.566, 16.236], [14.192, -15.999, 16.411], [12.069, -21.494, 16.553], [12.361, -17.942, 16.681], [11.039, -13.738, 16.396], [9.053, -19.617, 16.394], [18.568, -20.242, 16.567], [16.832, -16.264, 16.474], [14.73, -21.902, 16.378], [9.388, -15.213, 17.99], [7.471, -10.831, 18.053], [16.908, -21.844, 17.892], [15.077, -17.795, 18.041], [13.262, -13.474, 17.953], [11.074, -19.525, 18.103], [11.952, -15.75, 17.974], [9.944, -21.89, 18.001], [8.045, -17.503, 17.948], [17.682, -18.306, 18.007], [15.757, -24.307, 17.88], [13.744, -19.984, 17.977], [12.156, -16.436, 20.405], [10.254, -12.199, 20.405], [8.352, -18.13, 20.405], [17.862, -18.978, 20.405], [15.96, -14.741, 20.405], [14.058, -20.673, 20.405], [10.882, -18.681, 20.405], [8.979, -14.444, 20.405], [18.49, -25.46, 20.405], [16.588, -21.223, 20.405], [14.686, -16.986, 20.405], [12.784, -22.918, 20.405], [11.205, -14.317, 21.829], [9.303, -20.249, 21.829], [7.401, -16.012, 21.829], [16.911, -16.859, 21.829], [15.009, -22.791, 21.829], [13.107, -18.554, 21.829], [9.93, -16.563, 21.829], [8.028, -12.326, 21.829], [17.539, -23.342, 21.829], [15.637, -19.105, 21.829], [13.735, -14.868, 21.829], [11.832, -20.8, 21.829], [10.254, -17.283, 24.186], [8.352, -13.046, 24.186], [17.862, -24.062, 24.186], [15.96, -19.825, 24.186], [14.058, -15.588, 24.186], [12.156, -21.52, 24.186], [12.784, -17.834, 24.186], [10.881, -13.597, 24.186], [8.979, -19.529, 24.186], [18.49, -20.376, 24.186], [16.588, -16.139, 24.186], [14.686, -22.071, 24.186], [9.303, -15.165, 25.611], [7.401, -10.928, 25.611], [16.911, -21.944, 25.611], [15.009, -17.707, 25.611], [13.107, -13.47, 25.611], [11.205, -19.402, 25.611], [11.832, -15.715, 25.611], [9.93, -21.647, 25.611], [8.028, -17.41, 25.611], [17.539, -18.258, 25.611], [15.637, -24.189, 25.611], [13.735, -19.952, 25.611]]}, "structure_relaxed_by_DFT": {"cell_angstrom": [[0.0, -10.169, 0.0], [11.413, -5.084, 0.0], [0.0, 0.0, 31.111]], "elements": ["O", "O", "Zr", "Zr", "Zr", "Zr", "O", "O", "O", "O", "O", "O", "O", "O", "O", "O", "O", "O", "Zr", "Zr", "Zr", "Zr", "O", "O", "O", "O", "Zr", "Zr", "Zr", "Zr", "O", "O", "O", "O", "O", "O", "O", "O", "O", "O", "O", "O", "Zr", "Zr", "Zr", "Zr", "O", "O", "O", "O", "Zr", "Zr", "Zr", "Zr", "O", "O", "O", "O", "O", "O", "O", "O", "O", "O", "O", "O", "Zr", "Zr", "Zr", "Zr", "O", "O", "O", "O", "Zr", "Zr", "Zr", "Zr", "O", "O", "O", "O", "O", "O", "O", "O", "O", "O", "O", "O", "Zr", "Zr", "Zr", "Zr", "O", "O", "Ga", "Ga", "Ga", "Ga", "Ga", "Ga", "Ga", "Ga", "Ga", "Ga", "Ga", "Ga", "Ga", "Ga", "Ga", "Ga", "Ga", "Ga", "Ga", "Ga", "Ga", "Ga", "Ga", "Ga", "Ga", "Ga", "Ga", "Ga", "Ga", "Ga", "Ga", "Ga", "Ga", "Ga", "Ga", "Ga", "Ga", "Ga", "Ga", "Ga", "Ga", "Ga", "Ga", "Ga", "Ga", "Ga", "Ga", "Ga", "Ga", "Ga", "Ga", "Ga", "Ga", "Ga", "Ga", "Ga", "Ga", "Ga", "Ga", "Ga", "Ga", "Ga", "Ga", "Ga", "Ga", "Ga", "Ga", "Ga", "Ga", "Ga", "Ga", "Ga"], "positions_angstrom": [[10.272, -9.264, 5.537], [10.272, -14.348, 5.537], [0.223, -8.08, 6.309], [0.223, -2.996, 6.309], [5.986, -10.02, 6.143], [5.986, -4.936, 6.143], [4.438, -8.983, 5.5], [4.438, -3.899, 5.5], [7.579, -8.811, 6.306], [7.579, -3.727, 6.306], [7.705, -6.22, 6.546], [7.705, -11.305, 6.546], [1.831, -9.231, 6.485], [1.831, -4.147, 6.485], [1.883, -6.706, 6.622], [1.883, -1.622, 6.622], [5.22, -6.67, 6.89], [5.22, -11.754, 6.89], [3.53, -7.872, 6.917], [3.53, -2.788, 6.917], [9.207, -10.059, 7.046], [9.207, -4.975, 7.046], [10.495, -6.694, 7.254], [10.495, -11.778, 7.254], [5.668, -9.215, 7.963], [5.668, -4.131, 7.963], [7.072, -7.538, 7.973], [7.072, -12.623, 7.973], [1.585, -10.334, 8.22], [1.585, -5.25, 8.22], [11.138, -9.17, 8.043], [11.138, -14.254, 8.043], [3.166, -8.957, 8.626], [3.166, -3.873, 8.626], [3.269, -6.398, 8.846], [3.269, -11.482, 8.846], [8.581, -8.883, 8.72], [8.581, -13.968, 8.72], [8.648, -6.36, 9.026], [8.648, -11.444, 9.026], [0.803, -6.888, 9.332], [0.803, -1.804, 9.332], [10.329, -7.62, 9.271], [10.329, -12.704, 9.271], [4.773, -10.162, 9.559], [4.773, -5.077, 9.559], [5.906, -6.916, 9.575], [5.906, -12.0, 9.575], [1.324, -9.416, 10.281], [1.325, -4.324, 10.316], [2.498, -7.674, 10.371], [2.524, -2.587, 10.347], [8.396, -10.136, 10.62], [8.413, -5.045, 10.608], [6.514, -9.408, 10.563], [6.523, -4.335, 10.544], [10.044, -8.886, 10.895], [10.06, -13.96, 10.892], [10.188, -6.337, 11.122], [10.155, -11.418, 11.13], [4.027, -8.947, 11.067], [4.035, -3.865, 11.078], [4.154, -6.414, 11.32], [4.172, -11.488, 11.246], [7.66, -6.688, 11.862], [7.621, -11.734, 11.882], [5.781, -7.733, 11.662], [5.773, -2.653, 11.652], [0.291, -10.133, 11.927], [0.262, -5.065, 11.916], [1.644, -6.68, 12.002], [1.774, -1.57, 12.001], [8.259, -9.312, 12.698], [8.272, -4.215, 12.637], [9.541, -7.571, 12.721], [9.479, -12.636, 12.754], [3.782, -10.358, 12.891], [3.868, -5.318, 13.026], [2.061, -9.18, 12.956], [2.149, -4.185, 13.093], [5.448, -9.22, 13.182], [5.534, -4.149, 13.164], [5.553, -6.659, 13.449], [5.429, -11.721, 13.4], [11.074, -8.795, 13.289], [10.996, -13.889, 13.286], [11.151, -6.334, 13.532], [11.025, -11.403, 13.552], [2.993, -6.667, 14.449], [2.794, -1.104, 14.497], [1.187, -7.556, 13.851], [1.298, -2.492, 13.849], [7.013, -10.526, 13.767], [7.116, -5.466, 13.72], [8.668, -6.729, 14.38], [8.32, -12.084, 14.436], [9.824, -17.097, 15.976], [8.435, -12.968, 16.147], [17.874, -24.107, 16.256], [15.969, -19.49, 16.142], [14.123, -15.934, 16.384], [12.072, -21.58, 16.648], [12.351, -17.914, 16.671], [10.952, -13.738, 16.371], [8.99, -19.627, 16.252], [18.47, -20.231, 16.533], [16.768, -16.274, 16.43], [14.717, -21.901, 16.361], [9.276, -15.241, 17.984], [7.44, -10.82, 18.016], [16.873, -21.831, 17.897], [15.042, -17.748, 18.012], [13.224, -13.52, 17.941], [11.003, -19.505, 18.048], [11.855, -15.743, 17.931], [9.871, -21.852, 17.972], [7.972, -17.597, 17.913], [17.671, -18.268, 17.986], [15.718, -24.291, 17.826], [13.709, -19.955, 17.92], [12.149, -16.426, 20.378], [10.247, -12.189, 20.378], [8.345, -18.121, 20.378], [17.855, -18.968, 20.378], [15.953, -14.731, 20.378], [14.051, -20.663, 20.378], [10.874, -18.671, 20.378], [8.972, -14.434, 20.378], [18.483, -25.45, 20.378], [16.581, -21.213, 20.378], [14.679, -16.976, 20.378], [12.777, -22.908, 20.378], [11.198, -14.307, 21.803], [9.296, -20.239, 21.803], [7.394, -16.002, 21.803], [16.904, -16.85, 21.803], [15.002, -22.781, 21.803], [13.1, -18.544, 21.803], [9.923, -16.553, 21.803], [8.021, -12.316, 21.803], [17.532, -23.332, 21.803], [15.63, -19.095, 21.803], [13.728, -14.858, 21.803], [11.826, -20.79, 21.803], [10.247, -17.273, 24.16], [8.345, -13.036, 24.16], [17.855, -24.052, 24.16], [15.953, -19.815, 24.16], [14.051, -15.578, 24.16], [12.149, -21.51, 24.16], [12.777, -17.824, 24.16], [10.874, -13.587, 24.16], [8.972, -19.519, 24.16], [18.483, -20.366, 24.16], [16.581, -16.129, 24.16], [14.679, -22.061, 24.16], [9.296, -15.155, 25.585], [7.394, -10.918, 25.585], [16.904, -21.934, 25.585], [15.002, -17.697, 25.585], [13.1, -13.46, 25.585], [11.198, -19.392, 25.585], [11.826, -15.705, 25.585], [9.923, -21.637, 25.585], [8.021, -17.4, 25.585], [17.532, -18.248, 25.585], [15.63, -24.179, 25.585], [13.728, -19.942, 25.585]]}, "notes_on_the_results": {"warnings": ["Ga(010) is a costly face of α-Ga (1.32 J/m², against 0.75 for (100) by the same method), so it overstates how strongly gallium can hold."]}, "run_times": ["search of a film's placings with PET-MAD (168 atoms): 206 s on 16 vCPUs (AMD EPYC).", "r²SCAN+rVV10 relaxation of a slab, 5 runs (72 to 168 atoms): 53 to 579 s each on 16 vCPUs (Intel Xeon).", "r²SCAN+rVV10 levels of a slab (168 atoms): 129 s on 16 vCPUs (Intel Xeon)."]}